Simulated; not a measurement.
{"series": "Guests making the same hops into vacancies of amorphous W₃₉Si₂₃N₃₈, in which only the guest changes", "guest": "Ru", "host": "amorphous W₃₉Si₂₃N₃₈", "what": "One Ru atom on a site of W, hopping into a vacancy of that site's element beside it. A real glass needn't diffuse by vacancies, which can close up, above all when it's warm.", "method": "Plane-wave PAW DFT in our DFT code, in neutral cells at the host's own lattice, with a Gaussian smearing of 0.1 eV and no vibrational terms. r²SCAN relaxed the atoms to about 0.025 eV/Å, and ran climbing-image elastic bands to 0.06, at the one k-point (¼, ¼, ¼) and without the program's default test that a top has only one unstable direction. Its energies are single points with a search for lower electronic states, on a shifted 2×2×2 mesh, with a smooth cutoff centred on 510 eV, and are extrapolated to no smearing. PBEsol and RPBE have the same structures, scaled to the host's volume in that functional, with no relaxation or search of their own, so a very low barrier can come out negative. They start from r²SCAN's state, or for a foreign guest from V to Ni afresh, with a moment on it.", "search": "The learned potential PET-MAD-S 1.6 tried 24 random vacancies, each with up to three of its nearest like atoms. 21 stayed open at both ends of a hop with a barrier, and each took its easiest such hop. r²SCAN ran 12 of them for the host's own atom, and these are among those that it confirmed. So they aren't a fair sample of all its sites, and probably favour that atom over a guest. A guest starts from that atom's band. The potential also relaxed three bowed paths for it, and r²SCAN ran the lowest that went another way, if that was about as low. Other neighbours' hops, and the vacancy's way back round the guest, weren't tried.", "definitions": "The substitution energy is that of exchanging a host atom for the guest, with both elements as reservoirs. It and the binding count from any lower state to which the host relaxed once its atom was put back (host_settled_by_eV). A vacancy's formation energy is against its own element too. The binding is positive where the guest makes the vacancy cheaper to form. The barrier is the path's top over its start. The activation over the host's own atom is the guest's barrier, less that atom's on the same hop and less the binding. An element's reference is its crystal, relaxed in each functional: hexagonal close-packed Ru; body-centred cubic W. A rate is (kT/h) exp(−barrier/kT), with that prefactor assumed, for a guest that is already at the start. It ignores the hop back, and so is no rate of diffusion. Neighbours lie within 0.45 Å of the sum of the two covalent radii. Charges and volumes are Bader's, and are null where the program warned of unstable basins at or beside the guest, and for Be, whose charges proved erratic. Moments are Hirshfeld's, and in a host that is otherwise no magnet a small one on the cell alone may be an artefact. atoms_near lists those within 3.6 Å of the guest, by their x, y and z from it in Å. band is at the one k-point, and gives each image's distance of the guest from its start in Å, and its energy in eV. Of the other bands, an unfinished one was usually stopped as too high, so its top is no saddle, and one to no well ends under 0.05 eV below its top. band's_warnings are the program's own codes. estimated_change_at_a_relaxed_volume_eV comes from the pressures and the bulk modulus, and isn't included in any value.", "lab_check": "This sort of host hasn't been checked. In metallic glasses, changes between guests in the main method's mean activation over the host's own atom missed those in measured activation energies of diffusion by 105% of their size.", "known_errors": "Sites differ, and one guest's barriers in one host scatter by a median 60% of their mean. A missed path leaves a barrier too high. Twice as many bowed paths from another seed moved 48 barriers by a mean of 0.000 eV (0.0% of their mean size). Going from the one k-point to the mesh moved 1309 barriers of voids and vacancies by a mean of 0.05 eV (5% of their mean size), and a 3×3×3 mesh then moved 16 voids' barriers by a mean of 0.02 eV (1% of their mean size). VASP's r²SCAN, on the same structures, differed from 23 barriers by a mean of 0.005 eV (0.5% of their mean size). The test of a top's order left 13 voids' barriers unchanged, 12 of them in metallic glasses. Three more, in trial cells of nitrides, gave no comparison, as the repeat found a lower start. No larger cell was tried.", "the_host": {"cells": "3 periodic cells with no surface, chosen from four or five for a low energy and no strong Bragg peak, though so small a cell can be partly ordered or demixed. Learned potentials quenched them from the melt (NEP89, under 1 GPa, at about 7 and 30 K/ps), with springs to keep hot anions from pairing. The learned PET-MAD-S 1.6 annealed each briefly and kept whichever of 330 or more local disturbances, swaps of unlike atoms among them, lowered it, and r²SCAN relaxed it to about zero stress. Such a glass can still settle further, and a deposited film can be more porous, less pure or crystalline.", "atoms_in_a_cell": {"N": 43, "Si": 26, "W": 43}, "in_r²SCAN_without_spin": {"density_g_cm3": 10.99, "one_cell's_rough_bulk_modulus_GPa": 190, "states_at_the_Fermi_level_per_eV_and_atom": 0.27, "mean_Bader_charges_e": {"N": -1.89, "Si": 1.61, "W": 0.91}}}, "over_the_hops": {"on_W_sites": {"substitution_energy_eV": {"count": 4, "mean": {"r²SCAN": -0.24, "PBEsol": -0.09, "RPBE": -0.22}, "r²SCAN's_range": [-0.56, 0.2], "r²SCAN's_standard_error": 0.16, "methods'_agreement_beyond_0.05_eV": {"on_each_member's_sign": {"agree": 3, "disagree": 0, "too_close_to_tell": 1}, "on_each_pair's_order": {"agree": 6, "disagree": 0}}}, "binding_to_the_vacancy_eV": {"count": 3, "mean": {"r²SCAN": 0.1, "PBEsol": 0.07, "RPBE": 0.16}, "r²SCAN's_range": [-0.65, 0.63], "r²SCAN's_standard_error": 0.38, "methods'_agreement_beyond_0.05_eV": {"on_each_member's_sign": {"agree": 3, "disagree": 0}, "on_each_pair's_order": {"agree": 3, "disagree": 0}}}, "barrier_eV": {"count": 4, "mean": {"r²SCAN": 1.22, "PBEsol": 1.18, "RPBE": 1.09}, "r²SCAN's_range": [0.6, 2.04], "r²SCAN's_standard_error": 0.32, "methods'_agreement_beyond_0.05_eV": {"on_each_member's_sign": {"agree": 4, "disagree": 0}, "on_each_pair's_order": {"agree": 6, "disagree": 0}}}, "activation_over_the_host's_own_atom_eV": {"count": 3, "mean": {"r²SCAN": -0.18, "PBEsol": -0.15, "RPBE": -0.2}, "r²SCAN's_range": [-0.79, 0.16], "r²SCAN's_standard_error": 0.31, "methods'_agreement_beyond_0.05_eV": {"on_each_member's_sign": {"agree": 2, "disagree": 0, "too_close_to_tell": 1}, "on_each_pair's_order": {"agree": 3, "disagree": 0}}}}}, "hops": [{"hop": 1, "cell": 1, "between_sites_of": "W", "no_binding": "The guest's places with and without the vacancy are 1.2 Å apart, so the difference between two sites might count as binding.", "barrier_eV": {"r²SCAN": 0.6, "PBEsol": 0.67, "RPBE": 0.51}, "end_over_start_eV": {"r²SCAN": -0.96, "PBEsol": -0.74, "RPBE": -0.91}, "substitution_energy_eV": {"r²SCAN": -0.56, "PBEsol": -0.35, "RPBE": -0.55}, "barrier_of_the_host's_own_atom_eV": {"r²SCAN": 1.34, "PBEsol": 1.42, "RPBE": 1.16}, "vacancy's_formation_energy_with_no_guest_eV": {"PBEsol": 0.91, "RPBE": 0.62}, "log10_of_the_hop's_rate_per_s": {"100 °C": {"r²SCAN": 4.8, "PBEsol": 3.9, "RPBE": 6.0, "spread": 2.1}, "400 °C": {"r²SCAN": 8.6, "PBEsol": 8.2, "RPBE": 9.3, "spread": 1.1}}, "in_r²SCAN": {"with_no_vacancy": {"distance_from_the_site_Å": 0.8, "neighbours": {"N": {"count": 2, "shortest_Å": 1.99, "mean_Å": 2.24}, "Si": {"count": 2, "shortest_Å": 2.36, "mean_Å": 2.51}, "W": {"count": 6, "shortest_Å": 2.79, "mean_Å": 2.97}}, "charge_e": -0.08, "volume_Å³": 17.0, "moment_μB": 0.0}, "at_the_start": {"neighbours": {"N": {"count": 2, "shortest_Å": 2.08, "mean_Å": 2.1}, "Si": {"count": 2, "shortest_Å": 2.52, "mean_Å": 2.54}, "W": {"count": 6, "shortest_Å": 2.64, "mean_Å": 2.97}}, "charge_e": 0.09, "volume_Å³": 16.5, "moment_μB": 0.0, "atoms_near": "N -1.64 1.15 0.55; N 0.39 -1.87 -0.89; Si 2.23 1.16 0.19; Si -0.55 1.01 -2.29; W -2.34 -0.67 1.02; W 1.88 -0.66 1.77; W -0.14 -2.55 0.95; W -0.55 -0.86 2.94; N -2.94 -0.91 -1.06; N -0.88 -0.49 -3.12; W 1.10 2.71 -1.49; N 0.90 0.72 3.12; W -1.85 2.85 -0.27; N -1.98 2.00 -2.17"}, "at_the_top": {"neighbours": {"N": {"count": 2, "shortest_Å": 2.04, "mean_Å": 2.3}, "Si": {"count": 3, "shortest_Å": 2.4, "mean_Å": 2.72}, "W": {"count": 6, "shortest_Å": 2.84, "mean_Å": 2.96}}, "charge_e": -0.05, "volume_Å³": 17.9, "moment_μB": 0.5, "cell's_moment_μB": 0.6, "moment's_size_in_each_method_μB": {"r²SCAN": 0.5, "PBEsol": 0.0, "RPBE": 0.0}}, "moving_most_across_the_top": "the guest", "at_the_end": {"neighbours": {"N": {"count": 2, "shortest_Å": 2.13, "mean_Å": 2.15}, "Si": {"count": 2, "shortest_Å": 2.41, "mean_Å": 2.46}, "W": {"count": 9, "shortest_Å": 2.83, "mean_Å": 2.98}}, "charge_e": -0.16, "volume_Å³": 16.0, "moment_μB": 0.0}, "jump_Å": 2.24, "neighbours_left_behind": 4, "other_atoms_that_moved_over_1_Å": [], "band": [[0.0, 0.0], [0.4, 0.19], [0.8, 0.21], [1.4, 0.57], [1.8, -0.01], [2.2, -0.82], [2.2, -0.95]], "moved_with_spin": false, "rise_in_the_cell's_pressure_from_start_to_top_GPa": 0.51, "estimated_change_at_a_relaxed_volume_eV": {"barrier": 0.02}}}, {"hop": 2, "cell": 1, "between_sites_of": "W", "barrier_eV": {"r²SCAN": 0.86, "PBEsol": 0.73, "RPBE": 0.7}, "end_over_start_eV": {"r²SCAN": -1.89, "PBEsol": -1.69, "RPBE": -1.87}, "substitution_energy_eV": {"r²SCAN": -0.39, "PBEsol": -0.27, "RPBE": -0.33}, "binding_to_the_vacancy_eV": {"r²SCAN": -0.65, "PBEsol": -0.65, "RPBE": -0.52}, "activation_over_the_host's_own_atom_eV": {"r²SCAN": 0.1, "PBEsol": 0.08, "RPBE": 0.02}, "barrier_of_the_host's_own_atom_eV": {"r²SCAN": 1.41, "PBEsol": 1.29, "RPBE": 1.21}, "log10_of_the_hop's_rate_per_s": {"100 °C": {"r²SCAN": 1.3, "PBEsol": 3.1, "RPBE": 3.4, "spread": 2.1}, "400 °C": {"r²SCAN": 6.7, "PBEsol": 7.7, "RPBE": 7.9, "spread": 1.2}}, "in_r²SCAN": {"with_no_vacancy": {"distance_from_the_site_Å": 0.4, "neighbours": {"N": {"count": 2, "shortest_Å": 1.96, "mean_Å": 2.02}, "Si": {"count": 2, "shortest_Å": 2.42, "mean_Å": 2.72}, "W": {"count": 5, "shortest_Å": 2.59, "mean_Å": 2.92}}, "charge_e": 0.09, "volume_Å³": 17.8, "moment_μB": 0.0}, "at_the_start": {"neighbours": {"N": {"count": 2, "shortest_Å": 1.88, "mean_Å": 2.0}, "Si": {"count": 2, "shortest_Å": 2.43, "mean_Å": 2.71}, "W": {"count": 4, "shortest_Å": 2.62, "mean_Å": 2.9}}, "charge_e": 0.2, "volume_Å³": 17.6, "moment_μB": 0.0}, "at_the_top": {"neighbours": {"N": {"count": 2, "shortest_Å": 1.92, "mean_Å": 2.04}, "Si": {"count": 2, "shortest_Å": 2.45, "mean_Å": 2.65}, "W": {"count": 4, "shortest_Å": 2.73, "mean_Å": 2.94}}, "charge_e": 0.16, "volume_Å³": 18.1, "moment_μB": 0.0, "atoms_near": "N 1.72 0.85 -0.01; N 0.07 -2.17 -0.02; Si -2.07 0.14 1.30; W 0.02 -1.68 -2.15; W 2.28 -0.33 -1.48; Si 1.50 -2.18 1.07; N -2.03 1.98 -0.97; Si -1.59 -2.57 -0.02; W -0.93 1.35 -2.68; W -0.40 1.42 2.79; N -2.31 -1.65 1.42; N -2.21 -1.93 -1.53; N -1.17 2.97 1.47"}, "moving_most_across_the_top": "the guest", "at_the_end": {"neighbours": {"N": {"count": 1, "shortest_Å": 1.98, "mean_Å": 1.98}, "Si": {"count": 4, "shortest_Å": 2.31, "mean_Å": 2.5}, "W": {"count": 4, "shortest_Å": 2.59, "mean_Å": 2.88}}, "charge_e": -0.42, "volume_Å³": 18.3, "moment_μB": 0.0}, "jump_Å": 2.98, "neighbours_left_behind": 6, "other_atoms_that_moved_over_1_Å": [], "band": [[0.0, 0.0], [0.3, 0.08], [0.4, 0.36], [0.9, 0.91], [1.4, 0.55], [1.7, 0.23], [1.8, 0.43], [2.2, 0.46], [2.5, 0.02], [2.9, -1.58], [3.0, -1.77]], "moved_with_spin": false, "rise_in_the_cell's_pressure_from_start_to_top_GPa": 0.2, "estimated_change_at_a_relaxed_volume_eV": {"barrier": 0.0}}}, {"hop": 3, "cell": 2, "between_sites_of": "W", "barrier_eV": {"r²SCAN": 1.39, "PBEsol": 1.27, "RPBE": 1.05}, "end_over_start_eV": {"r²SCAN": -0.01, "PBEsol": -0.23, "RPBE": -0.13}, "substitution_energy_eV": {"r²SCAN": -0.2, "PBEsol": 0.01, "RPBE": -0.2}, "binding_to_the_vacancy_eV": {"r²SCAN": 0.31, "PBEsol": 0.31, "RPBE": 0.32}, "activation_over_the_host's_own_atom_eV": {"r²SCAN": 0.16, "PBEsol": 0.19, "RPBE": 0.13}, "barrier_of_the_host's_own_atom_eV": {"r²SCAN": 0.93, "PBEsol": 0.76, "RPBE": 0.6}, "vacancy's_formation_energy_with_no_guest_eV": {"r²SCAN": 1.03, "PBEsol": 1.45, "RPBE": 1.05}, "log10_of_the_hop's_rate_per_s": {"100 °C": {"r²SCAN": -5.9, "PBEsol": -4.2, "RPBE": -1.3, "spread": 4.6}, "400 °C": {"r²SCAN": 2.7, "PBEsol": 3.7, "RPBE": 5.3, "spread": 2.6}}, "in_r²SCAN": {"with_no_vacancy": {"distance_from_the_site_Å": 0.5, "neighbours": {"N": {"count": 1, "shortest_Å": 2.22, "mean_Å": 2.22}, "Si": {"count": 3, "shortest_Å": 2.35, "mean_Å": 2.45}, "W": {"count": 9, "shortest_Å": 2.58, "mean_Å": 3.05}}, "charge_e": -0.51, "volume_Å³": 16.3, "moment_μB": 0.0}, "at_the_start": {"neighbours": {"N": {"count": 1, "shortest_Å": 2.15, "mean_Å": 2.15}, "Si": {"count": 3, "shortest_Å": 2.38, "mean_Å": 2.41}, "W": {"count": 9, "shortest_Å": 2.76, "mean_Å": 3.15}}, "charge_e": -0.45, "volume_Å³": 17.6, "moment_μB": 0.0, "atoms_near": "N -0.08 1.55 -1.48; Si 2.34 -0.01 0.45; Si 0.90 -1.37 -1.76; Si -2.39 -0.34 0.27; W -1.39 0.30 -2.36; N 0.98 0.53 2.58; W 0.46 2.22 1.75; W -1.50 -2.13 -1.46; W -1.09 2.87 -0.54; W 0.82 -3.10 0.12; W 1.29 0.98 -2.79; W -2.32 1.86 1.57; N 2.89 1.63 0.60; W 1.40 -1.43 2.77; W -0.98 0.27 3.27; N 0.84 3.37 0.17"}, "at_the_top": {"neighbours": {"N": {"count": 2, "shortest_Å": 2.24, "mean_Å": 2.25}, "Si": {"count": 1, "shortest_Å": 2.37, "mean_Å": 2.37}, "W": {"count": 7, "shortest_Å": 2.62, "mean_Å": 2.92}}, "charge_e": -0.13, "volume_Å³": 17.1, "moment_μB": 0.4, "cell's_moment_μB": 0.5, "moment's_size_in_each_method_μB": {"r²SCAN": 0.4, "PBEsol": 0.0, "RPBE": 0.0}}, "moving_most_across_the_top": "the guest", "at_the_end": {"neighbours": {"N": {"count": 1, "shortest_Å": 2.04, "mean_Å": 2.04}, "Si": {"count": 3, "shortest_Å": 2.34, "mean_Å": 2.46}, "W": {"count": 8, "shortest_Å": 2.81, "mean_Å": 3.0}}, "charge_e": -0.59, "volume_Å³": 17.5, "moment_μB": 0.0}, "jump_Å": 2.94, "neighbours_left_behind": 8, "other_atoms_that_moved_over_1_Å": [], "band": [[0.0, 0.0], [0.6, 0.19], [0.8, 0.3], [0.8, 0.51], [1.5, 1.35], [2.1, 0.69], [2.7, 0.22], [2.9, 0.17], [2.9, 0.0]], "moved_with_spin": false, "rise_in_the_cell's_pressure_from_start_to_top_GPa": 0.8, "estimated_change_at_a_relaxed_volume_eV": {"barrier": 0.0}}}, {"hop": 4, "cell": 3, "between_sites_of": "W", "doubts": ["Some of these results are doubtful; see the notes after them."], "barrier_eV": {"r²SCAN": 2.04, "PBEsol": 2.06, "RPBE": 2.1}, "end_over_start_eV": {"r²SCAN": 1.2, "PBEsol": 1.27, "RPBE": 1.46}, "substitution_energy_eV": {"r²SCAN": 0.2, "PBEsol": 0.27, "RPBE": 0.19}, "binding_to_the_vacancy_eV": {"r²SCAN": 0.63, "PBEsol": 0.55, "RPBE": 0.69}, "activation_over_the_host's_own_atom_eV": {"r²SCAN": -0.79, "PBEsol": -0.74, "RPBE": -0.76}, "barrier_of_the_host's_own_atom_eV": {"r²SCAN": 2.19, "PBEsol": 2.25, "RPBE": 2.16}, "log10_of_the_hop's_rate_per_s": {"100 °C": {"r²SCAN": -14.7, "PBEsol": -14.9, "RPBE": -15.5, "spread": 0.8}, "400 °C": {"r²SCAN": -2.1, "PBEsol": -2.3, "RPBE": -2.6, "spread": 0.5}}, "in_r²SCAN": {"with_no_vacancy": {"distance_from_the_site_Å": 0.1, "neighbours": {"N": {"count": 2, "shortest_Å": 2.06, "mean_Å": 2.15}, "Si": {"count": 2, "shortest_Å": 2.47, "mean_Å": 2.54}, "W": {"count": 7, "shortest_Å": 2.72, "mean_Å": 2.89}}, "charge_e": -0.16, "volume_Å³": 15.8, "moment_μB": 0.0}, "at_the_start": {"neighbours": {"N": {"count": 1, "shortest_Å": 2.05, "mean_Å": 2.05}, "Si": {"count": 2, "shortest_Å": 2.32, "mean_Å": 2.38}, "W": {"count": 6, "shortest_Å": 2.59, "mean_Å": 2.89}}, "charge_e": -0.52, "volume_Å³": 17.4, "moment_μB": 0.0, "atoms_near": "N -0.82 -0.13 1.87; Si 0.55 -2.24 -0.30; Si 1.55 0.79 -1.71; W 2.52 0.20 0.59; W -1.05 1.43 -1.96; W 0.66 0.82 2.65; W 0.04 -1.51 -2.66; Si 1.35 2.75 0.11; W -1.13 2.78 0.69; W -2.63 -0.57 -1.58; Si -2.44 -0.70 1.89; N -3.24 -0.16 0.44; N -0.85 -3.22 -0.07; N 2.49 -1.99 1.43"}, "at_the_top": {"neighbours": {"N": {"count": 2, "shortest_Å": 2.01, "mean_Å": 2.03}, "Si": {"count": 2, "shortest_Å": 2.3, "mean_Å": 2.48}, "W": {"count": 3, "shortest_Å": 2.45, "mean_Å": 2.79}}, "charge_e": 0.01, "volume_Å³": 17.1, "moment_μB": 0.0, "atoms_near": "N -1.44 1.20 0.73; N 1.82 -0.91 0.23; Si -0.52 -1.31 -1.82; W 1.99 1.30 -0.56; W 0.08 2.20 1.49; Si 0.21 1.01 -2.46; N -2.23 -0.86 -1.61; Si -3.03 0.57 0.71; N -0.80 -0.86 3.03; W 2.77 -0.08 1.73; N 0.24 -3.02 1.38; N -3.18 -1.13 0.74; W 0.47 0.26 3.51"}, "moving_most_across_the_top": "the guest", "at_the_end": {"neighbours": {"N": {"count": 4, "shortest_Å": 2.0, "mean_Å": 2.25}, "Si": {"count": 1, "shortest_Å": 2.35, "mean_Å": 2.35}, "W": {"count": 5, "shortest_Å": 2.6, "mean_Å": 2.85}}, "charge_e": 0.28, "volume_Å³": 15.4, "moment_μB": 0.0}, "jump_Å": 2.74, "neighbours_left_behind": 5, "other_atoms_that_moved_over_1_Å": ["N 1.3"], "band": [[0.0, 0.0], [0.4, 0.26], [0.5, 0.66], [0.4, 0.96], [0.7, 1.47], [1.4, 1.8], [1.8, 1.99], [2.1, 1.47], [2.3, 1.26], [2.5, 1.21], [2.7, 1.17]], "moved_with_spin": false, "rise_in_the_cell's_pressure_from_start_to_top_GPa": 0.06, "estimated_change_at_a_relaxed_volume_eV": {"barrier": 0.0}}, "notes_on_the_results": {"doubts": ["At the start, a host atom lies over 1 Å from its place in the hop of the host's own atom."]}}], "run_times": ["r²SCAN relaxations and elastic bands in our DFT code, for a hop into a vacancy, 8 runs (111 atoms): 27 to 88 s each on one H200.", "searches for lower electronic states, and single points in r²SCAN, PBEsol and RPBE, in our DFT code, 15 runs (111 to 112 atoms): 29 to 111 s each on one H200.", "a search for paths on the learned potential PET-MAD-S 1.6, 4 runs (111 atoms): 367 to 764 s each on 4 vCPUs (AMD EPYC, Intel Xeon).", "r²SCAN relaxations in our DFT code, of a guest on the host's site, 4 runs (112 atoms): 168 to 191 s each on 8 vCPUs (AMD EPYC, Intel Xeon).", "r²SCAN relaxation of an element's crystal in our DFT code, 2 runs (1 to 2 atoms): 9 to 12 s each on 8 vCPUs (AMD EPYC).", "PBEsol relaxation of an element's crystal in our DFT code, 2 runs (1 to 2 atoms): 7 to 9 s each on 8 vCPUs (AMD EPYC).", "RPBE relaxation of an element's crystal in our DFT code, 2 runs (1 to 2 atoms): 8 s each on 8 vCPUs (AMD EPYC).", "searches for lower electronic states, and single points in r²SCAN, PBEsol and RPBE, in our DFT code (112 atoms): 30 s on one H100."]}